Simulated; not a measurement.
{"formula": "Rb2YGaCl6", "space_group": "R-3", "property": "electric field gradients and quadrupole couplings", "method": {"name": "r²SCAN+rVV10", "program": "dft", "known_error": "In our tests on 74 crystals, 83 quadrupole couplings of various elements lay typically 10% from the measured ones, and within 25% four times in five, though small ones can be far off."}, "notes": ["The gradients are for atoms at rest. Vzz is the tensor's principal value of largest size. A coupling is the size of eQVzz/h, for the isotope's tabulated quadrupole moment Q (Stone, IAEA, INDC(NDS)-0833, 2021).", "The remaining notes are on the crystal's structure and ground state.", "The gap of a halide in r²SCAN+rVV10 is typically 25 to 35% too narrow, by our tests."], "values": {"sites": {"Rb": {"Vzz_1e21_V_per_m2": 2.51, "asymmetry": 0.0, "isotope": "87Rb", "quadrupole_coupling_size_MHz": 8.11, "highest_NQR_line_MHz": 4.05}, "Y": {"Vzz_1e21_V_per_m2": 1.01, "asymmetry": 0.0}, "Ga": {"Vzz_1e21_V_per_m2": 1.03, "asymmetry": 0.0, "isotope": "69Ga", "quadrupole_coupling_size_MHz": 4.26, "highest_NQR_line_MHz": 2.13}, "Cl": {"Vzz_1e21_V_per_m2": 4.13, "asymmetry": 0.16, "Vzz_axis": "at 14° to its shortest bond (to Y)", "isotope": "35Cl", "quadrupole_coupling_size_MHz": 8.16, "highest_NQR_line_MHz": 4.1}}}, "structure": {"cell": {"a": 7.826, "c": 17.476}, "sites": [["Rb", "6c", 0, 0, 0.2506], ["Y", "3a", 0, 0, 0], ["Ga", "3b", 0, 0, 0.5], ["Cl", "18f", 0.029, 0.4311, 0.752]], "relaxed_in": "r²SCAN+rVV10", "starting_structure": "a calculated one from the Alexandria database"}, "ground_state": {"method": "r²SCAN+rVV10", "program": "dft", "energy_above_hull_meV_per_atom": 82, "magnetic_order": "none"}, "notes_on_the_results": {"notes": ["By Löwdin's projections, Cl's p orbital along the axis of Vzz holds 1.77 electrons, and the two across it 1.89 each on average. These counts move charge from anions to cations, so they compare only between sites with like neighbours, and to about 0.03 electron. In our tests an imbalance of under 0.2 electron followed the gradient poorly."]}, "run_times": {"this_property": ["r²SCAN+rVV10 single point with electric field gradients (10 atoms, 5×5×5 k-mesh): 25 s on 4 vCPUs (Intel Xeon).", "r²SCAN+rVV10 single point (10 atoms, 5×5×5 k-mesh): 12 s on 4 vCPUs (AMD EPYC).", "Together these used 2.5 vCPU-minutes."]}}